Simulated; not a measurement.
{"material": "amorphous SiO₂/largely crystalline HfO₂ with an oxide layer of 75% Sn and 25% Sc", "family": "dipole layers between amorphous silica and largely crystalline hafnia", "design": {"dopant": "Sc", "codopant": "Sn", "share": 75}, "added_cations_1e14_per_cm2": {"Sc": 1.81, "Sn": 5.44}, "method": "Learned potentials made this structure. NEP89 quenched the two films, and PET-MAD relaxed them, and then, with every mass set to 25 u, melted the middle of the stack at 5000 K, held it at 3200 K for 4.5 ps, cooled it to 1400 K in 9 ps and then to 100 K, and relaxed it. r²SCAN at 500 eV (PAW, Γ point, dipole correction) then relaxed it for up to 12 steps, towards 0.12 eV/Å. Atoms tagged 0 stayed where the potentials put them, and those tagged 2 moved as one body. The undoped stacks' and crystalline oxides' values were calculated beforehand in the DFT code, with the same PAW files. A threshold shift is the vacuum step of a blank, which is the same stack with a layer of HfO₂, less this stack's.", "check_against_measurements": "This method missed its check: for six elements, differences between mean shifts were 0.32 V off, where 0.25 was allowed and predicting no change gives 0.44. That supports a large change's direction, and not its size. The other quantities are unchecked. Measured with Sc alone, in other stacks: −0.05 V for a whole film of its oxide, with fixed charge taken out (Adachi et al., ECS Transactions 11(4), 157, 2007). No measured shift was compared for Sn.", "limits": "There is no silicon channel, gate metal or fixed charge, and the layer was put at the interface by hand. The potentials have no explicit long-range electrostatics. PET-MAD's energies favour large dipoles more than r²SCAN's do, so it probably exaggerates differences between layers. The slab's free faces can set its gap. The melt's height is fixed by an assumed volume for each oxide, which the added thickness mostly repeats.", "note": "This is one small glass. Its step scatters from glass to glass by 0.6 to 1.2 V, depending on the layer, so only the mean of many is a prediction. A state's shares are as the DFT code divides it among the atoms, and another division would give other shares.", "zero_of_the_shifts": "The blank only adds HfO₂ to HfO₂, which should shift nothing, yet its vacuum step lies 0.26 ± 0.05 V from that of the stack with no layer, for an unknown cause. So the zero of these shifts is unsure by about that much, and those from the blank were mostly more negative than the measured ones. This layer's mean shift is negative from the blank and positive from the stack with no layer, so the calculation doesn't show which way it moves a threshold.", "threshold_shift_of_all_cells_V": {"mean": -0.063, "standard_error": 0.071, "cells": 120, "mean_from_the_stack_with_no_layer": 0.221}, "r2SCAN": {"vacuum_step_hafnia_less_silica_eV": -1.03, "slab_gap_eV": 2.703, "highest_filled_state_shares": {"O": 0.94, "Si": 0.0, "Hf": 0.05, "Sn": 0.0, "Sc": 0.0}, "lowest_empty_state_shares": {"O": 0.59, "Si": 0.04, "Hf": 0.01, "Sn": 0.34, "Sc": 0.02}, "threshold_shift_V": -0.865, "largest_force_left_eV_per_angstrom": 5.543, "dopants": {"Sc": {"effective_coordination_number": 3.98, "oxygen_bond_angstrom": 2.028, "share_of_its_oxygens_on_Si": 0.38, "share_of_its_oxygens_on_Hf": 0.5}, "Sn": {"effective_coordination_number": 4.93, "oxygen_bond_angstrom": 2.019, "share_of_its_oxygens_on_Si": 0.61, "share_of_its_oxygens_on_Hf": 0.26}}, "Si_O_Si_bridges": 38, "oxygens_on_one_Si": 21, "O_O_bonds": 0}, "structure_from_the_learned_potentials": {"cell_angstrom": [10.5, 10.5, 29.0], "elements": "O O O O Si Si O Si Si Si Si O O Si O O O O Si O O O Si O O O Si Si O Si Si Si Si O O O O Si O O O Si O Si O O O O Si O O O O O O Si Si O Si O O O O O Si O O O O Si O O Hf O O O O O O O O O O O O O O Hf O Hf O Hf O O Hf O O O O O Hf Hf O Hf O O O O O Hf O Hf Hf Hf O Hf O Hf O Hf O O O O O O Hf Hf Hf O Hf O O O Hf Hf Hf O O O O Hf Hf O O Sn O O Sn O Sn Sn O O Sn Sc O O O O O Sc O O O O Sn", "tags": "11100110101111110100100100100100010101110111101110000011010011101010010111211112112221122211221212112121222222211222121212121112221211212112111211111111111111111111111", "positions_angstrom": [[0.935, 6.232, 10.816], [0.696, 9.762, 16.398], [4.396, 7.268, 10.805], [1.158, 9.436, 7.184], [10.282, 9.322, 7.99], [7.153, 2.454, 19.055], [0.146, 0.581, 14.314], [3.871, 9.848, 6.498], [3.256, 2.599, 14.812], [7.702, 5.45, 6.45], [3.656, 0.3, 9.345], [7.019, 6.955, 13.598], [4.033, 8.946, 12.863], [3.54, 7.484, 16.344], [6.808, 4.269, 12.565], [0.112, 2.71, 12.711], [6.388, 6.367, 6.251], [8.714, 0.794, 12.378], [8.786, 3.986, 8.843], [4.925, 8.612, 6.328], [10.3, 4.411, 9.221], [4.45, 1.598, 8.82], [5.206, 7.167, 7.012], [5.036, 7.41, 15.812], [5.641, 7.363, 8.576], [8.546, 9.056, 5.41], [7.569, 4.831, 11.288], [4.771, 2.083, 7.307], [7.656, 3.997, 5.716], [1.203, 4.905, 9.923], [1.164, 9.407, 5.572], [3.706, 4.853, 7.907], [9.131, 0.048, 5.814], [4.749, 5.02, 9.174], [3.899, 6.18, 6.971], [7.953, 3.7, 10.181], [9.299, 10.493, 7.443], [1.561, 3.445, 12.583], [0.28, 4.61, 17.955], [8.948, 5.459, 11.997], [9.624, 7.906, 7.53], [1.223, 10.044, 10.573], [1.241, 7.914, 13.66], [7.336, 9.86, 15.328], [4.45, 9.962, 10.478], [0.422, 7.996, 5.164], [2.158, 0.663, 9.832], [6.736, 6.041, 10.58], [5.365, 6.391, 9.833], [3.931, 3.467, 7.075], [6.352, 2.299, 7.174], [4.395, 0.877, 6.264], [0.125, 0.099, 5.107], [2.744, 9.601, 5.314], [8.516, 7.824, 18.211], [10.198, 1.127, 12.829], [9.46, 7.758, 5.894], [2.185, 8.789, 10.941], [7.792, 2.586, 6.521], [8.871, 6.288, 5.674], [2.649, 2.433, 13.279], [9.675, 6.345, 14.419], [2.785, 4.314, 18.237], [8.246, 1.367, 5.531], [3.775, 8.695, 11.288], [8.867, 2.793, 7.732], [1.78, 3.787, 11.003], [2.251, 5.004, 8.606], [7.91, 5.144, 8.056], [3.001, 5.427, 14.366], [3.472, 9.816, 8.086], [0.041, 9.558, 9.562], [1.491, 2.818, 17.79], [6.415, 9.938, 16.692], [1.51, 9.494, 23.89], [0.772, 0.244, 11.942], [0.386, 2.663, 19.731], [8.42, 6.057, 20.204], [8.202, 5.738, 16.672], [6.752, 5.996, 23.893], [3.15, 9.493, 20.128], [4.311, 2.311, 18.142], [1.824, 7.744, 22.074], [9.568, 9.499, 23.841], [9.564, 6.003, 23.848], [1.683, 4.861, 13.478], [3.112, 6.07, 20.175], [5.605, 0.746, 23.462], [4.355, 4.253, 21.88], [8.197, 6.0, 22.371], [8.529, 9.467, 20.274], [4.6, 7.756, 19.789], [4.355, 0.746, 21.875], [7.08, 4.248, 22.077], [6.989, 6.028, 18.562], [7.079, 0.748, 22.077], [10.072, 2.414, 16.84], [4.311, 6.006, 23.838], [5.652, 6.03, 20.151], [3.301, 7.485, 18.001], [5.609, 4.248, 23.465], [4.398, 0.786, 19.744], [7.079, 7.748, 22.08], [4.464, 4.216, 19.538], [1.828, 0.746, 22.073], [9.607, 0.748, 21.887], [9.566, 2.498, 23.842], [6.754, 9.498, 23.893], [1.825, 4.25, 22.068], [2.943, 9.496, 22.357], [4.312, 9.499, 23.83], [10.083, 0.713, 19.718], [2.027, 9.524, 18.018], [0.362, 0.746, 23.468], [9.606, 4.25, 21.888], [5.604, 7.747, 23.466], [1.344, 0.872, 18.406], [0.363, 4.247, 23.469], [5.565, 4.843, 17.958], [0.36, 7.745, 23.472], [0.568, 9.381, 19.66], [1.509, 5.993, 23.891], [7.03, 2.457, 17.33], [1.509, 2.5, 23.884], [8.121, 4.03, 18.683], [3.271, 2.444, 20.329], [5.297, 1.235, 16.869], [2.945, 5.998, 22.36], [8.195, 9.498, 22.369], [4.312, 2.498, 23.829], [9.803, 4.345, 19.813], [6.753, 2.497, 23.889], [8.964, 0.239, 18.094], [3.94, 10.384, 17.884], [8.197, 2.497, 22.368], [9.828, 7.788, 19.732], [2.944, 2.499, 22.355], [6.391, 0.897, 18.934], [8.415, 2.144, 20.129], [9.607, 7.745, 21.887], [0.462, 6.045, 20.094], [1.794, 5.998, 18.583], [7.164, 9.458, 18.682], [4.354, 7.746, 21.877], [9.468, 8.452, 12.033], [5.282, 7.74, 13.871], [4.45, 1.559, 15.121], [5.708, 9.435, 20.128], [7.982, 5.29, 13.905], [3.801, 4.119, 14.881], [10.476, 6.858, 12.524], [8.54, 3.723, 16.674], [2.608, 6.234, 15.783], [8.659, 8.957, 15.654], [7.789, 9.517, 11.885], [9.529, 7.295, 16.33], [8.343, 3.593, 14.767], [5.996, 3.015, 20.032], [6.498, 9.461, 14.012], [2.106, 2.405, 15.935], [2.87, 8.9, 15.97], [1.626, 9.528, 14.469], [3.938, 6.307, 13.441], [6.021, 7.781, 18.31], [0.602, 7.507, 17.848], [7.971, 0.854, 15.246], [9.704, 0.534, 16.178]]}, "structure_after_r2SCAN": {"cell_angstrom": [10.5, 10.5, 29.0], "elements": "O O O O Si Si O Si Si Si Si O O Si O O O O Si O O O Si O O O Si Si O Si Si Si Si O O O O Si O O O Si O Si O O O O Si O O O O O O Si Si O Si O O O O O Si O O O O Si O O Hf O O O O O O O O O O O O O O Hf O Hf O Hf O O Hf O O O O O Hf Hf O Hf O O O O O Hf O Hf Hf Hf O Hf O Hf O Hf O O O O O O Hf Hf Hf O Hf O O O Hf Hf Hf O O O O Hf Hf O O Sn O O Sn O Sn Sn O O Sn Sc O O O O O Sc O O O O Sn", "tags": "11100110101111110100100100100100010101110111101110000011010011101010010111211112112221122211221212112121222222211222121212121112221211212112111211111111111111111111111", "positions_angstrom": [[1.075, 6.021, 10.809], [0.169, 8.97, 16.014], [4.722, 7.265, 10.967], [1.158, 9.436, 7.184], [10.282, 9.322, 7.99], [6.862, 2.032, 18.68], [0.106, 0.293, 14.202], [3.871, 9.848, 6.498], [2.989, 2.15, 14.546], [7.702, 5.45, 6.45], [3.682, 0.286, 9.354], [6.95, 6.929, 13.186], [3.768, 8.688, 12.81], [3.33, 7.109, 16.02], [6.635, 4.328, 12.571], [-0.095, 2.198, 12.284], [6.388, 6.367, 6.251], [8.665, 0.008, 12.381], [8.786, 3.986, 8.843], [4.925, 8.612, 6.328], [10.282, 4.42, 9.168], [4.45, 1.598, 8.82], [5.206, 7.167, 7.012], [4.794, 7.049, 15.354], [5.641, 7.363, 8.576], [8.546, 9.056, 5.41], [7.556, 4.682, 11.301], [4.771, 2.083, 7.307], [7.656, 3.997, 5.716], [1.215, 4.754, 9.848], [1.164, 9.407, 5.572], [3.706, 4.853, 7.907], [9.131, 0.048, 5.814], [4.75, 5.025, 9.187], [3.899, 6.18, 6.971], [7.939, 3.592, 10.159], [9.299, 10.493, 7.443], [1.324, 3.012, 12.303], [0.036, 4.183, 17.646], [8.98, 5.084, 12.037], [9.624, 7.906, 7.53], [1.296, 9.818, 10.492], [1.246, 7.563, 13.474], [7.05, 9.72, 15.013], [4.495, 9.938, 10.497], [0.422, 7.996, 5.164], [2.184, 0.567, 9.926], [6.873, 5.937, 10.502], [5.502, 6.335, 9.803], [3.931, 3.467, 7.075], [6.352, 2.299, 7.174], [4.395, 0.877, 6.264], [0.125, 0.099, 5.107], [2.744, 9.601, 5.314], [8.317, 7.467, 17.747], [10.131, 0.631, 12.675], [9.46, 7.758, 5.894], [2.313, 8.56, 10.599], [7.792, 2.586, 6.521], [8.871, 6.288, 5.674], [2.393, 2.016, 13.011], [9.601, 6.2, 14.338], [2.54, 3.892, 17.895], [8.246, 1.367, 5.531], [3.808, 8.634, 11.189], [8.867, 2.793, 7.732], [1.656, 3.475, 10.792], [2.251, 5.004, 8.606], [7.91, 5.144, 8.056], [2.766, 4.984, 14.086], [3.472, 9.816, 8.086], [0.04, 9.478, 9.562], [1.256, 2.381, 17.559], [6.156, 9.526, 16.32], [1.189, 9.041, 23.54], [0.822, -0.289, 11.981], [0.119, 2.183, 19.395], [8.151, 5.651, 19.798], [7.811, 5.351, 16.137], [6.432, 5.543, 23.542], [2.826, 9.019, 19.737], [4.027, 1.929, 17.807], [1.504, 7.291, 21.723], [9.247, 9.046, 23.49], [9.243, 5.55, 23.497], [1.382, 4.434, 13.248], [2.866, 5.618, 19.831], [5.284, 0.294, 23.111], [4.034, 3.801, 21.53], [7.876, 5.547, 22.02], [8.216, 9.004, 19.913], [4.352, 7.306, 19.476], [4.034, 0.294, 21.525], [6.76, 3.796, 21.727], [6.675, 5.587, 18.183], [6.758, 0.295, 21.726], [9.826, 2.046, 16.613], [3.99, 5.553, 23.488], [5.412, 5.604, 19.817], [3.115, 7.004, 17.658], [5.288, 3.795, 23.114], [4.146, 0.362, 19.442], [6.758, 7.295, 21.729], [4.18, 3.782, 19.225], [1.507, 0.294, 21.723], [9.286, 0.295, 21.536], [9.246, 2.045, 23.491], [6.433, 9.045, 23.542], [1.504, 3.797, 21.717], [2.622, 9.043, 22.006], [3.991, 9.046, 23.48], [9.761, 0.267, 19.405], [1.771, 9.038, 17.853], [0.041, 0.293, 23.118], [9.285, 3.797, 21.538], [5.284, 7.294, 23.115], [0.927, 0.343, 17.871], [0.042, 3.794, 23.118], [5.273, 4.421, 17.607], [0.039, 7.292, 23.121], [0.25, 8.972, 19.412], [1.188, 5.54, 23.541], [6.749, 2.052, 16.969], [1.189, 2.047, 23.534], [7.858, 3.646, 18.308], [2.942, 1.986, 19.936], [4.969, 0.829, 16.583], [2.624, 5.545, 22.009], [7.874, 9.045, 22.019], [3.991, 2.046, 23.479], [9.531, 3.908, 19.485], [6.432, 2.045, 23.538], [8.656, -0.247, 17.727], [3.657, 9.995, 17.592], [7.876, 2.045, 22.017], [9.542, 7.323, 19.426], [2.623, 2.046, 22.004], [6.098, 0.469, 18.551], [8.126, 1.704, 19.724], [9.286, 7.292, 21.536], [0.194, 5.586, 19.793], [1.545, 5.548, 18.292], [6.875, 9.035, 18.369], [4.033, 7.293, 21.527], [9.453, 7.826, 11.773], [4.984, 7.194, 13.397], [4.191, 1.113, 14.787], [5.408, 9.02, 19.797], [7.898, 5.156, 13.973], [3.528, 3.678, 14.617], [10.576, 6.326, 12.498], [8.273, 3.302, 16.328], [2.4, 5.874, 15.423], [8.313, 8.603, 14.735], [8.108, 8.584, 12.891], [9.502, 7.337, 16.076], [8.474, 3.333, 14.417], [5.715, 2.57, 19.674], [6.277, 9.402, 13.586], [1.867, 1.951, 15.675], [2.629, 8.546, 15.77], [1.594, 9.206, 14.177], [3.698, 5.756, 13.037], [5.768, 7.366, 17.96], [0.434, 7.125, 17.644], [7.832, 0.623, 15.047], [9.585, 0.207, 15.966]]}, "run_times": ["melt and quench of 2 cells with the learned potential PET-MAD, 64 runs (167 atoms): 2,119 to 5,516 s each on 4 vCPUs (AMD EPYC, Intel Xeon).", "r²SCAN relaxation, 127 runs (167 atoms): 116 to 1,240 s each on 16 vCPUs (AMD EPYC, Intel Xeon).", "HSE06 single point, 4 runs (167 atoms): 439 to 842 s each on 16 vCPUs (AMD EPYC, Intel Xeon)."]}